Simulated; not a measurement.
{"subject": "Segregation of Sn to the coincidence interface of Mo(110) with Si-terminated 3C-SiC(111)", "series": ["Guests at the coincidence interface of Mo(110) with Si-terminated 3C-SiC(111), in which the guest changes", "Sn at the interfaces of Mo (bcc), in which the other material or the faces that meet changes"], "method": "Plane-wave PAW r²SCAN, at a cutoff of 450 eV, with no spin–orbit coupling, zero-point energy or entropy. The periodic cell has 150 sites and one guest for every 0.84 nm² of the interface, 8.2 Å from its images. Its size is fixed, and its second interface, whose atoms are held, is 13.0 Å away across the Mo. The learned potential PET-MAD proposed forms at the interface from 26 starts. r²SCAN relaxed 7 of those forms, mostly the likeliest to be lowest. The perfect crystal, in a cell of 128 sites, was searched likewise. The starts had the guest both on sites and in holes, and an atom that it replaces goes to the perfect crystal. A guest beside a vacancy wasn't tried, and a large one may lie lower there. Nor was it tried on the sites of the SiC or inside that, where it may lie lower. Relaxations ran to 0.015 eV/Å, looser than the program's default, on 5 k-points with a Gaussian smearing of 0.25 eV. Each energy is a single point on 30 k-points, at a smearing of 0.15 eV, with a search for lower electronic states, extrapolated to no smearing. In those the program solves a few k-points and interpolates to the rest, which isn't its default, and the search's trials take a coarser mesh. The other cells' meshes are about as dense. The other methods are such single points on r²SCAN's lowest structures, scaled to their own volume of Mo: PBEsol (390 eV, lengths × 0.9932) and RPBE (390 eV, lengths × 1.008). Neighbours are an element's atoms up to 1.25 times as far as its nearest. A segregation energy is a form's energy less that of the guest's lowest form in the perfect crystal, so a negative one means that the interface binds it. Whether the guest would dissolve or precipitate isn't tested.", "known_errors": "In our tests on 6 cases at interfaces, twice the area moved the lowest segregation energy by 0.04 eV on average (8% of the mean size, and at most 0.11 eV), and the change in the work of separation by 0.07 eV on average (8% of the mean size, and at most 0.18 eV). Harder searches on other potentials found a form over 0.05 eV lower, in the bulk or at the interface, in none of 20 random cases, and on the faces in 4 of 20. None of those tests had a compound wire or SiO2. ", "lab_check": "Too few measurements could be compared to pass or fail our segregation energies at interfaces. Against the only one, a loosely measured enthalpy at Al's interface with Al₂O₃, r²SCAN bound the guest too weakly, by 57% of the measured size.", "clean_interface": {"method": "r²SCAN", "surface_cells_of_wire_and_partner": [6, 5], "angle_between_their_shortest_lattice_vectors_deg": 19.5, "wire_strain_percent": 0, "partner_principal_strains_percent": [2.3, 0.2], "wire_thickness_A": 13.0, "partner_thickness_A": 10.2, "wire_atoms_in_a_full_layer": 12, "wire_atoms_added_at_the_interface": -2, "wires_outer_layers": [{"atoms": 10, "spacing_from_the_partners_first_layer_A": 1.9}], "pairs_across_the_interface": {"Mo-C": {"shortest_A": 2.52, "within_2.76_A": {"pairs_per_nm2": 11.9, "mean_A": 2.53}}, "Mo-Si": {"shortest_A": 2.52, "within_3.18_A": {"pairs_per_nm2": 35.6, "mean_A": 2.62}}}, "work_of_separation_J_m2": 4.15, "parted_face": "The faces keep the interface's own arrangement or number of atoms, so they aren't both perfect.", "work_of_adhesion_against_a_perfect_face_J_m2": 3.71, "work_of_parting_one_layer_within_the_wire_J_m2": 5.89, "found_by": "learned potentials' searches over translations and the number of the wire's atoms, with the lowest forms relaxed in r²SCAN. The orientation and termination were chosen, and the interface was kept sharp."}, "in_the_perfect_crystal": [{"form": "in place of Mo", "r²SCAN": {"site_without_the_guest": {"neighbours": "14 Mo at a mean 2.91 Å", "Voronoi_volume_A3": 15.6}, "guest_to_neighbours_A": {"Mo": [2.8, 2.8, 2.8, 2.8, 2.8, 2.8, 2.8, 2.8, 3.14, 3.14, 3.14, 3.14, 3.14, 3.14]}, "guest_Voronoi_volume_A3": 16.5, "largest_move_of_the_host_A": 0.07, "guest_Bader_charge_e": -0.22, "guest_Hirshfeld_moment_muB": 0.0}, "PBEsol": {"guest_Hirshfeld_moment_muB": 0.0}, "RPBE": {"guest_Hirshfeld_moment_muB": 0.0}}], "at_the_interface": [{"form": "in place of Mo, 3.1 Å from the plane", "such_places_per_nm2": 2.37, "r²SCAN": {"site_without_the_guest": {"neighbours": "13 Mo at a mean 2.90 Å", "Voronoi_volume_A3": 16.0}, "guest_to_neighbours_A": {"Mo": [2.73, 2.78, 2.8, 2.81, 2.83, 2.86, 2.88, 2.91, 2.93, 2.99, 3.14, 3.22, 3.31]}, "guest_Voronoi_volume_A3": 16.9, "largest_move_of_the_host_A": 0.13, "guest_Bader_charge_e": -0.24, "guest_Hirshfeld_moment_muB": 0.0, "segregation_energy_eV": -0.17}, "PBEsol": {"guest_Hirshfeld_moment_muB": 0.0}, "RPBE": {"guest_Hirshfeld_moment_muB": 0.0}}, {"form": "in place of Mo, 3.2 Å from the plane", "such_places_per_nm2": 2.37, "r²SCAN": {"site_without_the_guest": {"neighbours": "7 Mo at a mean 2.69 Å", "Voronoi_volume_A3": 16.3}, "guest_to_neighbours_A": {"Mo": [2.61, 2.75, 2.77, 2.78, 2.8, 2.83, 2.84, 3.03, 3.16, 3.18, 3.23]}, "guest_Voronoi_volume_A3": 17.5, "largest_move_of_the_host_A": 0.15, "guest_Bader_charge_e": -0.24, "guest_Hirshfeld_moment_muB": 0.0, "segregation_energy_eV": -0.17}}, {"form": "in place of Mo, 3.2 Å from the plane", "such_places_per_nm2": 2.37, "r²SCAN": {"site_without_the_guest": {"neighbours": "9 Mo at a mean 2.78 Å", "Voronoi_volume_A3": 16.0}, "guest_to_neighbours_A": {"Mo": [2.64, 2.76, 2.8, 2.81, 2.84, 2.84, 2.92, 2.92, 3.03, 3.16, 3.17, 3.2]}, "guest_Voronoi_volume_A3": 17.2, "largest_move_of_the_host_A": 0.13, "guest_Bader_charge_e": -0.19, "guest_Hirshfeld_moment_muB": 0.0, "segregation_energy_eV": -0.17}}, {"form": "in place of Mo, 3.2 Å from the plane", "such_places_per_nm2": 2.37, "r²SCAN": {"site_without_the_guest": {"neighbours": "7 Mo at a mean 2.70 Å", "Voronoi_volume_A3": 16.1}, "guest_to_neighbours_A": {"Mo": [2.62, 2.74, 2.78, 2.81, 2.82, 2.83, 2.87, 3.05, 3.14, 3.16, 3.19]}, "guest_Voronoi_volume_A3": 17.3, "largest_move_of_the_host_A": 0.18, "guest_Bader_charge_e": -0.22, "guest_Hirshfeld_moment_muB": 0.0, "segregation_energy_eV": -0.14}}, {"form": "in place of Mo, 3.2 Å from the plane", "such_places_per_nm2": 2.37, "r²SCAN": {"site_without_the_guest": {"neighbours": "13 Mo at a mean 2.89 Å", "Voronoi_volume_A3": 15.9}, "guest_to_neighbours_A": {"Mo": [2.72, 2.74, 2.79, 2.79, 2.83, 2.86, 2.86, 2.91, 3.02, 3.09, 3.12, 3.24, 3.25]}, "guest_Voronoi_volume_A3": 16.9, "largest_move_of_the_host_A": 0.15, "guest_Bader_charge_e": -0.25, "guest_Hirshfeld_moment_muB": 0.0, "segregation_energy_eV": -0.12}}, {"form": "in place of Mo, 3.2 Å from the plane (the tightest site)", "such_places_per_nm2": 2.37, "r²SCAN": {"site_without_the_guest": {"neighbours": "13 Mo at a mean 2.90 Å", "Voronoi_volume_A3": 15.9}, "guest_to_neighbours_A": {"Mo": [2.71, 2.75, 2.76, 2.77, 2.84, 2.84, 2.87, 2.93, 3.01, 3.11, 3.14, 3.24, 3.27]}, "guest_Voronoi_volume_A3": 16.9, "largest_move_of_the_host_A": 0.12, "guest_Bader_charge_e": -0.23, "guest_Hirshfeld_moment_muB": 0.0, "segregation_energy_eV": -0.06}}, {"form": "in place of Mo, 0.9 Å from the plane (the roomiest site)", "such_places_per_nm2": 2.37, "r²SCAN": {"site_without_the_guest": {"neighbours": "1 C at a mean 2.52 Å, 3 Si at a mean 2.62 Å and 8 Mo at a mean 3.00 Å", "Voronoi_volume_A3": 16.7}, "guest_off_that_site_A": 0.39, "guest_to_neighbours_A": {"Mo": [2.63, 2.68, 2.91, 2.93, 2.98, 3.01, 3.11], "Si": [2.65, 2.91, 2.96], "C": [2.83]}, "guest_Voronoi_volume_A3": 18.0, "largest_move_of_the_host_A": 0.22, "guest_Bader_charge_e": 0.06, "guest_Hirshfeld_moment_muB": 0.0, "segregation_energy_eV": 0.39}}], "lowest_form": {"segregation_energy_eV": {"r²SCAN": -0.17, "PBEsol": -0.15, "RPBE": -0.16}, "agreement": "The methods agree on the sign. In r²SCAN, PBEsol and RPBE the interface binds the guest. They span 0.02 eV, or 12% of the largest."}, "cohesion": {"method": "The cell is parted between its two materials by 13 Å of vacuum, with a dipole correction, and relaxed. The change in the work of separation is the guest's energy on the faces less that in its lowest form at the interface (Rice and Wang's measure), so a positive one strengthens it and a negative one embrittles it. This is ideal brittle parting, with no plasticity, and it matters only as far as the guest gathers there. r²SCAN relaxed 7 of the potential's forms on the faces. Some places that would also draw an added Mo atom out of the perfect crystal aren't counted for an added guest. The two materials stay joined at the cell's second interface.", "lab_check": "This sort missed its lab check, of the sign of a guest's effect on adhesion. With the guest in the lowest form that counted on either face, r²SCAN (in some cases r²SCAN+rVV10) had the right sign in 12 of 13 cases where it lowers a measured adhesion, and in 6 of 11 where it raises one (3 of 11 before we found values on oxides' faces unsound, and stopped counting them). With the guest kept on the wire's face those were 9 of 13 and 9 of 11. Most of the measurements are loose, and a bare face can be far more reactive than a real one.", "doubts": ["Some of these results are doubtful; see the notes after them."], "with_the_guest_on_the_face_of_the_wire": {"form": "in place of Mo, 0.3 Å beyond the outermost plane of the face of Mo", "r²SCAN": {"site_without_the_guest": {"neighbours": "8 Mo at a mean 2.81 Å"}, "guest_off_that_site_A": 0.42, "guest_to_neighbours_A": {"Mo": [2.84, 2.9, 2.94, 2.94, 2.95, 3.12, 3.18, 3.32]}, "largest_move_of_the_host_A": 0.23, "guest_Bader_charge_e": -0.29, "guest_Hirshfeld_moment_muB": 0.0, "change_in_work_function_eV": 0.05, "segregation_energy_eV": -2.63}, "PBEsol": {"guest_Hirshfeld_moment_muB": 0.0}, "RPBE": {"guest_Hirshfeld_moment_muB": 0.0}, "change_in_work_of_separation_eV_per_guest": {"r²SCAN": -2.46, "PBEsol": -2.46, "RPBE": -2.38}, "at_this_coverage": {"r²SCAN": {"J_m2": -0.47, "percent_of_the_clean_work": -11.3}}, "agreement": "The methods agree on the sign. In r²SCAN, PBEsol and RPBE it lowers the work of separation of the interface. They span 0.08 eV, or 3% of the largest."}, "with_the_guest_on_the_face_of_the_other_material": {"form": "added, 2.1 Å beyond the outermost plane of the face of SiC", "r²SCAN": {"guest_to_neighbours_A": {"Si": [2.7, 2.7, 2.71], "C": [2.83]}, "largest_move_of_the_host_A": 0.16, "guest_Bader_charge_e": 0.26, "guest_Hirshfeld_moment_muB": 0.38, "change_in_work_function_eV": -0.24, "segregation_energy_eV": -2.04}, "PBEsol": {"guest_Hirshfeld_moment_muB": 0.3}, "RPBE": {"guest_Hirshfeld_moment_muB": 0.33}, "change_in_work_of_separation_eV_per_guest": {"r²SCAN": -1.86, "PBEsol": -2.15, "RPBE": -2.23}, "at_this_coverage": {"r²SCAN": {"J_m2": -0.35, "percent_of_the_clean_work": -8.5}}, "agreement": "The methods agree on the sign. In r²SCAN, PBEsol and RPBE it lowers the work of this parting, which isn't the easiest. They span 0.37 eV, or 17% of the largest."}, "notes_on_the_results": {"doubts": ["In r²SCAN, PBEsol and RPBE, on the faces, the cell without the guest is magnetic, and the guest can change its moments."]}}, "structure": {"about": "The lowest form at the interface, relaxed in r²SCAN, in Å, from the guest outwards. The interface is normal to z.", "cell": [[-2.729, 7.718, 0.0], [-10.914, 0.0, 0.0], [0.109, -0.55, 23.147]], "atoms": "Sn 0.00 0.00 0.00; Mo 0.72 1.36 2.26; Mo -0.80 -1.23 -2.36; Mo -0.74 2.70 -0.02; Mo 2.81 0.14 -0.10; Mo -2.83 0.13 -0.04; Mo 1.11 -2.63 -0.05; Mo 0.52 -1.78 2.20; Mo 1.03 1.41 -2.33; Mo -1.63 -2.43 -0.04; Mo -1.98 -0.40 2.20; Mo -1.68 1.38 -2.26; Mo 1.93 -1.18 -2.29; Mo 1.94 2.68 -0.03; Si -0.29 -0.25 4.11; Mo 3.54 -0.38 2.19; Mo -2.15 2.93 2.19; Mo -3.54 -1.18 -2.30; Mo 0.13 -3.79 -2.30; Mo -3.54 2.68 -0.03; Mo 0.12 0.10 -4.53; Mo 3.84 -2.42 -0.03; Mo 3.77 1.39 -2.30; Mo -2.27 -3.41 2.16; C 0.62 1.30 4.69; Mo 3.33 2.90 2.18; Si 2.45 1.28 4.08; Si -0.33 2.83 4.09; Si 2.41 -1.80 4.08; Mo -4.37 -2.58 -0.05; C 0.61 -1.79 4.73; Mo -2.59 -3.77 -2.30; Mo 3.21 -3.40 2.17; C -2.11 -0.25 4.72; Mo -4.45 1.39 -2.30; Mo -2.61 0.10 -4.50; Si -3.02 1.28 4.07; Mo 1.05 -2.48 -4.52; Mo 2.88 -3.77 -2.29; Si -0.33 -3.33 4.08; Mo -0.79 2.67 -4.52; Mo 2.86 0.09 -4.50; Mo 4.68 -1.19 -2.30; Mo -4.74 1.32 2.19; Si -3.05 -1.80 4.08; Mo -1.70 -2.47 -4.52; Mo -5.44 0.09 -0.02; Mo 1.95 2.68 -4.53; C 3.35 -0.26 4.71; C -2.13 2.83 4.70; C -2.13 -3.35 4.71; Mo -3.50 2.67 -4.52; Mo 3.76 -2.46 -4.50; C 3.34 2.83 4.70; Mo 5.94 -1.74 2.19; Si 5.16 -0.25 4.12; C 3.33 -3.35 4.70; Si 0.62 1.29 6.59; Mo -6.20 2.67 -0.04; Mo -4.42 -2.48 -4.52; C -4.84 1.29 4.70; Mo -0.76 -1.17 -6.72; Si 0.63 -1.80 6.61; Si -2.11 -0.26 6.60; Mo 1.05 1.39 -6.73; Mo -5.34 0.10 -4.52; Mo 1.93 -1.19 -6.73; Mo -1.67 1.41 -6.76; Mo 5.59 -3.76 -2.30; Si 5.13 -3.34 4.08; C 1.54 -0.25 7.19; Si 3.35 -0.26 6.60; C -1.19 1.28 7.20; Si -2.11 2.83 6.59; C -1.19 -1.81 7.20; Si -5.77 2.83 4.08; Mo -3.52 -1.19 -6.73; Si -2.11 -3.35 6.60; Mo 0.11 3.95 -6.77; Mo 3.79 1.41 -6.76; C 1.54 2.83 7.20; C 6.07 -1.80 4.72; Si 3.35 2.83 6.60; C 1.54 -3.36 7.20; Si 3.35 -3.35 6.60; Mo -6.24 2.67 -4.52; Mo -4.40 1.39 -6.73; C -3.92 -0.25 7.19; Mo -2.61 3.98 -6.73; Si -4.83 1.29 6.59; Mo 4.69 -1.17 -6.72; Mo 2.85 3.98 -6.74; Si -4.83 -1.81 6.60; C 4.27 1.28 7.20; C 4.27 -1.81 7.20; C -3.92 2.83 7.20; C -3.92 -3.36 7.20; Mo 0.23 0.13 -8.97; Si 1.55 -0.26 9.09; Mo -2.53 0.12 -8.91; Si -1.19 1.28 9.11; Mo -0.79 2.67 -8.90; Si -1.18 -1.81 9.10; Mo 2.92 0.12 -8.91; Mo 0.94 -2.45 -9.01; Mo -1.76 -2.46 -8.90; Mo -5.34 3.95 -6.77; Mo 1.97 2.68 -8.95; Si 1.54 2.83 9.11; C -0.25 -0.26 9.70; Si 1.55 -3.36 9.10; Si -3.91 -0.26 9.10; Mo 3.69 -2.46 -8.90; Mo -3.49 2.68 -8.95; C 2.45 1.29 9.73; C -0.27 2.81 9.72; C 2.46 -1.81 9.67; Si 4.27 1.28 9.11; Si 4.28 -1.81 9.10; C -3.01 1.29 9.73; C -0.25 -3.36 9.72; C -3.00 -1.81 9.67; Si -3.91 2.83 9.11; Mo -4.51 -2.45 -9.01; Mo -5.22 0.13 -8.97; Si -3.91 -3.36 9.10; C 0.52 1.83 -10.80; C 5.21 -0.26 9.70; C 0.57 -1.24 -10.93; Mo -6.25 2.67 -8.90; C -2.18 0.26 -11.04; C 3.27 0.26 -11.04; C 5.21 -3.36 9.72; C -2.16 3.38 -10.82; Si -0.40 0.27 -11.56; C -2.18 -2.79 -11.02; C -5.73 2.81 9.73; C 3.29 3.38 -10.82; C 3.28 -2.79 -11.02; Si -0.38 -2.78 -11.51; Si 2.37 1.81 -11.50; Si 2.47 -1.81 11.57; Si -0.36 3.38 -11.51; C -4.93 1.83 -10.80; C -4.89 -1.24 -10.93; Si -3.09 1.81 -11.50; Si -2.98 -1.81 11.57; Si 5.06 0.27 -11.56; Si 5.08 -2.78 -11.51; Si -5.82 3.38 -11.51"}, "run_times": ["relaxations with the learned potential PET-MAD, which propose the guest's sites, 3 runs (128 to 150 atoms): 94 to 153 s each on 16 vCPUs (AMD EPYC, Intel Xeon).", "r²SCAN relaxation, 13 runs (128 to 150 atoms): 177 to 552 s each on 8 vCPUs (AMD EPYC, Intel Xeon).", "r²SCAN single point, with a search for lower electronic states, in the DFT code, 9 runs (128 to 150 atoms): 340 to 1,245 s each on 16 vCPUs (AMD EPYC, Intel Xeon).", "r²SCAN single point, with a search for lower electronic states, in the DFT code, 5 runs (128 to 151 atoms): 39 to 101 s each on one H100.", "PBEsol stresses of the perfect crystal, for its lattice, in the DFT code (1 atoms): 5 s on 16 vCPUs (AMD EPYC).", "PBEsol single point, with a search for lower electronic states, in the DFT code, 2 runs (128 to 150 atoms): 291 to 309 s each on 16 vCPUs (Intel Xeon, Intel Xeon 6975P-C).", "PBEsol single point, with a search for lower electronic states, in the DFT code, 3 runs (128 to 150 atoms): 18 to 75 s each on one H200.", "RPBE stresses of the perfect crystal, for its lattice, in the DFT code (1 atoms): 4 s on 16 vCPUs (AMD EPYC).", "RPBE single point, with a search for lower electronic states, in the DFT code, 2 runs (128 to 150 atoms): 177 to 211 s each on 16 vCPUs (AMD EPYC).", "RPBE single point, with a search for lower electronic states, in the DFT code, 3 runs (128 to 150 atoms): 19 to 63 s each on one H200.", "r²SCAN relaxation, 2 runs (150 atoms): 17 to 28 s each on one H200.", "r²SCAN relaxation, 10 runs (150 to 151 atoms): 284 to 1,031 s each on 16 vCPUs (AMD EPYC, AMD EPYC 9755, Intel Xeon).", "r²SCAN single point, with a search for lower electronic states, in the DFT code, 2 runs (150 atoms): 82 to 99 s each on one H200.", "r²SCAN single point, with a search for lower electronic states, in the DFT code, 4 runs (150 to 151 atoms): 610 to 1,666 s each on 32 vCPUs (AMD EPYC, Intel Xeon).", "r²SCAN relaxation, 2 runs (150 to 151 atoms): 19 s each on one H100.", "PBEsol single point, with a search for lower electronic states, in the DFT code, 3 runs (150 to 151 atoms): 55 to 60 s each on one H100.", "RPBE single point, with a search for lower electronic states, in the DFT code, 3 runs (150 to 151 atoms): 58 to 77 s each on one H100."]}